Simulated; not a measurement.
{"step": "BHOH* → BOH* + H*", "face": "W(110)", "about": "Part of a network of reactions for the thermal atomic layer deposition of W on itself. The slab was cut from the crystal at rev-vdW-DF2's lattice (a = 3.172 Å), and is 6.7 Å thick, with its lowest 50% of atoms held. In rev-vdW-DF2's tests of this slab with Cl, CO and an adatom, a finer k-mesh than the energies' moved an energy of adsorption by up to 0.04 eV (2.1%), a wider cell (where the site was the same) by 0.010 eV (0.5%), and more held layers by 0.02 eV (0.8%), where the percentages are of those energies' mean size.", "method": "Plane-wave PAW DFT in our DFT code. rev-vdW-DF2 made the structures and vibrations, from starts that learned potentials proposed, and r²SCAN+rVV10, optB88-vdW and RPBE are single points on those structures. optB88-vdW is close kin to rev-vdW-DF2, so their agreement shows little, and RPBE has no dispersion, so it binds large fragments too weakly. A star marks what is adsorbed. Each fragment is alone in its cell on a clean face, where a film that grows is crowded and rough. Energies are electronic, with no zero-point energy unless they say so. The slab is W64, with its lowest 32 atoms held, in a cell of 1.14 nm² by 22.5 Å, with a dipole correction. Its k-mesh is 3×3 for structures and 3×3 for energies, which are extrapolated from a Gaussian smearing of 0.2 eV. Each energy had a search for lower electronic states. rev-vdW-DF2's also tested for a magnet, and the other methods have spin only where it found one. Wavenumbers are with the slab held still, so by the reduced mass the stretch of a bond to one of its atoms is too low, by up to about half where that atom is much the lighter. Reactants and products are each at their lowest found, and apart, from runs that aren't among those timed here. Atoms count as bonded within 1.22 times the sum of their covalent radii plus 0.1 Å, and hollows of different stacking aren't told apart.", "search": "The learned potential PET-MAD began 18 scans and 40 guesses with the bonds half made, and refined the lowest, which it also tried at 24 other places. Another learned potential climbed from 32 copies of the lowest tops. DFT tried 2 of the lowest paths, and a lower one may exist. Moves between sites and conformers are taken to be faster than the step. One calculator jumped between all these structures, which is the likely cause of any warning on its trajectory's energy.", "known_errors": ["Against 15 barriers of small molecules on Ru, Rh, Ir and NiAl, derived from measurements (three are those of functionals that match molecular beams, one of them RPBE), the mean absolute error was 0.41 eV (46% of the mean size) in rev-vdW-DF2, 0.50 (55%) in r²SCAN+rVV10, 0.35 (39%) in optB88-vdW and 0.16 (18%) in RPBE. On average rev-vdW-DF2 put the 7 from the gas 0.56 eV (77%) too low, the 5 splittings on the surface 0.29 eV (31%) too low and the 3 recombinations 0.28 eV (22%) too high. In rev-vdW-DF2, 29 differences between them of over 0.2 eV (0.87 on average) were 58% off, and 86% had the right sign. So rev-vdW-DF2 missed our pass mark (0.2 eV and 25%, with differences under 50% off and 85% right in sign). RPBE met it. Trends between faces are barely tested. No measured case had a halogen, a precursor or a large ligand, or was on Mo or a silicide.", "A random 162 steps were searched again on PET-MAD alone, about three times as hard and from another seed. In rev-vdW-DF2 its top was over 0.1 eV lower (about 14% of a typical barrier) in 24, and that much higher in 11. Only 10 of the lower ones were converged saddles that lead to the products, and those were at most 0.5 eV lower.", "As a test of the program alone, VASP made r²SCAN+rVV10 single points on the same structures for 1099 steps of smaller fragments without spin. Its barriers differed from our DFT code's by a mean 0.004 eV (0.6% of their mean size), and by at most 0.03."], "outcome": "The top is a saddle that was converged on DFT's forces, with a negative curvature along its mode. DFT relaxations from its two sides gave the structures before and after it. Those could stop at 0.05 eV/Å, so either may be a shelf and no true minimum.", "top_above_the_reactants_eV": {"rev-vdW-DF2": 0.17, "r²SCAN+rVV10": 0.14, "optB88-vdW": 0.19, "RPBE": 0.17, "range": "0.05 eV, 30% of their mean size (0.05 eV without RPBE)"}, "reaction_energy_eV": {"rev-vdW-DF2": -0.18, "r²SCAN+rVV10": -0.24, "optB88-vdW": -0.16, "RPBE": -0.18, "range": "0.08 eV, 42% of their mean size (0.08 eV without RPBE)", "signs": "agree"}, "rates": {"about": "By transition-state theory, at kT/h over the highest in free energy of the top and the two sides, with no tunnelling, diffusion or count of equivalent paths. Where two fragments meet, a constant is per site, and is to be multiplied by both coverages. The adsorbate's atoms vibrate harmonically on a rigid slab, with imaginary modes and those under 50 cm⁻¹ raised to that, which understates the entropy of what is loosely bound.", "°C": [200, 300, 400], "forward": {"rev-vdW-DF2_zero_point_change_to_the_top_eV": -0.1, "rev-vdW-DF2_prefactor_over_the_top_at_300_°C_per_s": "8.6e+12", "log10_rate_constant_per_s": {"rev-vdW-DF2": [12.1, 12.3, 12.5], "r²SCAN+rVV10": [12.4, 12.5, 12.7], "optB88-vdW": [11.8, 12.1, 12.3], "RPBE": [12.0, 12.3, 12.4], "range": [0.6, 0.4, 0.4], "range_without_RPBE": [0.6, 0.4, 0.4]}}, "backward": {"rev-vdW-DF2_zero_point_change_to_the_top_eV": -0.02, "rev-vdW-DF2_prefactor_over_the_top_at_300_°C_per_s": "3.9e+12", "log10_rate_constant_per_s": {"rev-vdW-DF2": [9.1, 9.7, 10.2], "r²SCAN+rVV10": [8.7, 9.4, 9.9], "optB88-vdW": [9.0, 9.6, 10.1], "RPBE": [8.9, 9.6, 10.1], "range": [0.4, 0.3, 0.3], "range_without_RPBE": [0.4, 0.3, 0.3]}}}, "in_rev-vdW-DF2": {"apart": {"BHOH*": "B to 3 W; H to 1 W", "BOH*": "B to 4 W", "H*": "H to 3 W"}, "along_the_path": {"before": {"eV_against_the_top_on_the_structures_mesh": -0.17, "parting_B1–H2_Å": 1.35, "bonded": "B to 3 W; H to 1 W"}, "top": {"eV_against_the_top_on_the_structures_mesh": 0.0, "parting_B1–H2_Å": 1.68, "bonded": "B to 3 W; H to 2 W"}, "after": {"eV_against_the_top_on_the_structures_mesh": -0.26, "parting_B1–H2_Å": 2.54, "bonded": "B to 3 W; H to 3 W"}}, "at_the_top": {"bonds_to_the_slab_Å": {"B1–W(s)": [2.25, 2.3, 2.52], "H2–W(s)": [1.84, 2.15]}, "own_bonds_Å": {"B1–O3": 1.37, "O3–H4": 0.97}, "bader_charge_e": -0.65, "bader_charges_e": {"B1": 0.49, "H2": -0.35, "O3": -1.36, "H4": 0.58}, "work_function_eV": {"clean": 5.02, "with_it": 4.95}, "d_band_centre_of_the_bonded_atoms_when_clean_eV": 0.0, "largest_move_of_a_slab_atom_Å": 0.07, "wavenumbers_cm-1": "445i 92 156 223 281 309 404 623 922 1211 1564 3679", "structure_Å": "B1 0.00 0.00 1.59; H2 0.38 -1.63 1.45; O3 0.05 0.14 2.95; H4 0.37 1.01 3.25; W(s) -0.78 -1.42 0.03; W(s) -1.64 1.17 0.06; W(s) 1.12 1.23 -0.01; W(s) 2.00 -1.40 0.06"}}, "run_times": ["a search for a fragment's poses with the learned potential PET-MAD (68 atoms): 87 s on 16 vCPUs (AMD EPYC).", "a search for a step's saddles with the learned potential PET-MAD (68 atoms): 723 s on 16 vCPUs (AMD EPYC).", "rev-vdW-DF2 search for a saddle and its ends in our DFT code, with the learned potential PET-MAD choosing the steps (68 atoms): 874 s on 16 vCPUs (AMD EPYC).", "rev-vdW-DF2 relaxation of a slab in our DFT code (64 atoms): 78 s on 16 vCPUs (Intel Xeon).", "rev-vdW-DF2 single point on a slab in our DFT code, with a search for lower electronic states, 3 runs (64 to 68 atoms): 35 to 388 s each on 16 vCPUs (AMD EPYC, Intel Xeon).", "r²SCAN+rVV10 single point on a slab in our DFT code, with a search for lower electronic states, 2 runs (64 to 68 atoms): 196 to 255 s each on 16 vCPUs (Intel Xeon).", "optB88-vdW single point on a slab in our DFT code, with a search for lower electronic states, 2 runs (64 to 68 atoms): 58 to 75 s each on 16 vCPUs (AMD EPYC).", "RPBE single point on a slab in our DFT code, with a search for lower electronic states, 2 runs (64 to 68 atoms): 36 to 142 s each on 16 vCPUs (AMD EPYC, Intel Xeon).", "searches for saddles and their ends with a learned potential, and not DFT (68 atoms): 12 s on one shared H100.", "rev-vdW-DF2 force constants of an adsorbate by finite differences in our DFT code (68 atoms): 760 s on 16 vCPUs (Intel Xeon)."]}